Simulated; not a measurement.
{"formula": "SnTa2O6", "space_group": "C2/c", "property": "Mössbauer parameters", "of": {"nucleus": "119Sn"}, "method": {"name": "r²SCAN", "program": "dft", "known_error": "In our tests its isomer shifts missed 27 measured ones by 0.12 mm/s on average, and its splittings were typically a quarter off, and too large for tin(II)."}, "notes": ["The parameters are for atoms at rest. The splitting has the sign of eQVzz, for the excited nucleus's tabulated quadrupole moment Q of −132 mb (Stone, IAEA, INDC(NDS)-0833, 2021).", "The isomer shift is against CaSnO₃ or SnO₂, from the density at the nucleus by a straight line that is fitted to measured shifts. How well it ranks similar crystals hasn't been tested.", "Spin–orbit coupling is left out, which can move the gradients at and beside Sn and Ta. In our tests it moved some heavy elements' by next to nothing, and Bi's in Bi₂Se₃ by over half.", "The remaining notes are on the crystal's structure and ground state.", "The gap in r²SCAN is typically 20 to 30% too narrow, by our tests."], "structure": {"cell": {"a": 17.264, "b": 4.87, "c": 5.556, "beta": 91.38}, "sites": [["Sn", "4e", 0, 0.2289, 0.25], ["Ta", "8f", 0.1699, 0.2434, 0.6635], ["O", "8f", 0.073, 0.08, 0.5945], ["O", "8f", 0.1442, 0.4594, 0.9279], ["O", "8f", 0.2188, 0.062, 0.3515]], "relaxed_in": "r²SCAN", "starting_structure": "a calculated one from the Materials Project"}, "values": {"sites": {"Sn": {"isomer_shift_mm_per_s": 3.43, "quadrupole_splitting_mm_per_s": 1.73, "Vzz_1e21_V_per_m2": -20.6, "asymmetry": 0.25, "Vzz_axis": "along b"}}}, "ground_state": {"method": "r²SCAN", "program": "dft", "energy_above_hull_meV_per_atom": 0, "magnetic_order": "none"}, "notes_on_the_results": {"notes": ["By Löwdin's projections, Sn's valence shell holds 1.73 s and 1.31 p electrons, of which the p orbital along the axis of Vzz holds 0.59 electrons, and the two across it 0.36 each on average. These counts move charge from anions to cations, so they compare only between sites with like neighbours, and to about 0.03 electron. They can explain a change of tens of percent in a gradient, but no smaller one. In a few test crystals an s electron was worth about +3.6 mm/s of shift, and a p electron −0.4.", "The remaining notes are on the crystal's structure and ground state.", "The crystal's relaxation began in space group Cc with 18 atoms in the primitive cell, and ended within 0.03 Å of the higher symmetry of space group C2/c."]}, "run_times": {"this_property": ["r²SCAN single point with electric field gradients (18 atoms, 196 k-points): 11 s on 16 vCPUs (Intel Xeon).", "r²SCAN single point (18 atoms, 196 k-points): 21 s on 16 vCPUs (Intel Xeon).", "Together these used 8.5 vCPU-minutes."]}}